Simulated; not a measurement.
{"formula": "PdAu2Bi2", "space_group": "C2/m", "property": "Mössbauer parameters", "of": {"nucleus": "197Au"}, "method": {"name": "r²SCAN", "program": "dft", "known_error": "Those of linear gold(I) were 11 to 38% too small, and those of square-planar gold(III) up to 1.9 mm/s off, most of all where the measured one is near zero."}, "notes": ["Spin–orbit coupling is left out, which can move the gradients at and beside Au and Bi. In our tests it moved some heavy elements' by next to nothing, and Bi's in Bi₂Se₃ by over half."], "values": {"sites": {"Au1": {"isomer_shift_mm_per_s": null, "quadrupole_splitting_mm_per_s": 1.46, "Vzz_1e21_V_per_m2": 13.8, "asymmetry": 0.07, "Vzz_axis": "along b"}, "Au2": {"isomer_shift_mm_per_s": null, "quadrupole_splitting_mm_per_s": -0.28, "Vzz_1e21_V_per_m2": -2.63, "asymmetry": 0.22, "Vzz_axis": "at 52° to its shortest bond (to Pd)"}}}, "structure": {"cell": {"a": 10.545, "b": 3.977, "c": 11.451, "beta": 113.06}, "sites": [["Pd", "4i", 0.2186, 0, 0.3058], ["Au", "4i", 0.0436, 0, 0.8973], ["Au", "4i", 0.1458, 0, 0.5201], ["Bi", "4i", 0.3064, 0, 0.88], ["Bi", "4i", 0.4971, 0, 0.324]], "relaxed_in": "r²SCAN", "starting_structure": "a calculated one from the Alexandria database"}, "ground_state": {"method": "r²SCAN", "program": "dft", "energy_above_hull_meV_per_atom": 70, "magnetic_order": "none"}, "notes_on_the_results": {"notes": ["The parameters are for atoms at rest. Velocities are for the γ ray of 77.3 keV. The splitting has the sign of eQVzz, for the ground level's tabulated quadrupole moment Q of +547 mb (Stone, IAEA, INDC(NDS)-0833, 2021). A site's number counts its element's sites in the structure's order.", "At Au1 the isomer shift comes out as +2.37 mm/s.", "At Au2 the isomer shift comes out as +1.49 mm/s.", "By Löwdin's projections in the DFT code, Au1's d orbitals hold 9.70 electrons, and dxy + dx²−y² − (dxz + dyz)/2 − dz² is −0.03, with z along the axis of Vzz; Au2's d orbitals hold 9.73 electrons, and dxy + dx²−y² − (dxz + dyz)/2 − dz² is +0.02, with z along the axis of Vzz. These counts move charge from anions to cations, so they compare only between sites with like neighbours, and to about 0.03 electron. A positive imbalance makes Vzz more positive, but uneven p orbitals, which aren't counted, often outweigh it.", "The isomer shift is against a source in Pt, from the density at the nucleus by a straight line that is fitted to the measured shifts of 12 sites. It misses those by nearly a fifth of their range, so the shift isn't given as a value."]}, "run_times": {"this_property": ["r²SCAN single point with electric field gradients (10 atoms, 2,100 k-points): 1.9 min on 16 vCPUs (Intel Xeon).", "r²SCAN single point with electric field gradients on a coarser k-mesh as a check (10 atoms, 972 k-points): 60 s on 16 vCPUs (Intel Xeon).", "r²SCAN single point (10 atoms, 432 k-points): 20 s on 16 vCPUs (AMD EPYC).", "Together these used 51 vCPU-minutes."]}}